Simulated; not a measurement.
{"fragment": "dmap", "formula": "C5H12NO", "covered_by": "O*, 9 in the cell, or 7.8 a nm²", "abbreviations": {"dmap": "1-dimethylamino-2-propoxide, C5H12NO"}, "face": "NiSi(111)", "about": "Part of a network of reactions for the thermal atomic layer deposition of NiSi on itself. The slab was cut from the crystal at rev-vdW-DF2's lattice (a = 5.156, b = 3.364, c = 5.600 Å), and is 8.2 Å thick, with its lowest 57% of atoms held and Ni and Si outermost. In rev-vdW-DF2 it had the lowest surface energy, by only 1 to 3%, of 39 endings of 9 low-index faces that aren't polar, each in its smallest cell, at chemical potentials midway between those of the film's equilibria with its two neighbouring solids. In rev-vdW-DF2's tests of this slab with Cl, CO and an adatom, a finer k-mesh than the energies' moved an energy of adsorption by up to 0.01 eV (0.8%), a wider cell (where the site was the same) by 0.009 eV (0.7%), and more held layers by 0.03 eV (2.3%), where the percentages are of those energies' mean size.", "method": "Plane-wave PAW DFT in our DFT code. rev-vdW-DF2 made the structures and vibrations, from starts that learned potentials proposed, and r²SCAN+rVV10, optB88-vdW and RPBE are single points on those structures. optB88-vdW is close kin to rev-vdW-DF2, so their agreement shows little. RPBE has no dispersion, so it binds large fragments too weakly, to the slab and to each other. A star marks what is adsorbed. Energies are electronic, with no zero-point energy unless they say so. PET-MAD ran with D3 dispersion. The slab is Ni42Si48, with its lowest 51 atoms held, in a cell of 1.16 nm² by 25 Å, with a dipole correction. Its k-mesh is 2×2 shifted for structures and 3×3 shifted for energies, which are extrapolated from a Gaussian smearing of 0.2 eV. Each energy had a search for lower electronic states. rev-vdW-DF2's also tested for a magnet, and the other methods have spin only where it found one. In a bond or a structure the slab's atoms are marked (s) and the layer's (l), and z is from the slab's highest atom under the layer alone. Atoms count as bonded within 1.22 times the sum of their covalent radii plus 0.1 Å, and hollows of different stacking aren't told apart. Wavenumbers are with the slab held still, so by the reduced mass the stretch of a bond to one of its atoms is too low, by up to about half where that atom is much the lighter. The layer is held still too, so the stretch of a heavy atom's bond to one of its light atoms can be several times too low. The layer's copies are spectators, and whatever the equation names is added to them. Every structure has that same count, which stay whole on the slab but are arranged anew, and its energy is taken against the layer alone, as its own search arranged it, which needn't be the lowest way. What is added can squeeze the spectators into the rest of a small cell, which can cost more than on a wide face at this coverage. Only a metal atom that is added, bare or in a complex, may bond to spectators, and not if one of its ligands is their like. Any other bond to one counts as another species, and so as another step. Whether such a layer would form, or last at a process's temperature, isn't tested here.", "the_layer_alone_in_rev-vdW-DF2": {"copies_by_their_bonds": {"O to 2 Si": 6, "O to 1 Ni and 2 Si": 2, "O to 2 Ni and 1 Si": 1}, "it_rebuilds_the_face": "It moves atoms of the slab by up to about 1.1 Å."}, "known_errors": ["Against 9 binding energies of H, O and small molecules on Ru, Rh and Ir, derived from measurements, the mean absolute error was 0.33 eV (29% of the mean size) in rev-vdW-DF2, 0.49 (43%) in r²SCAN+rVV10, 0.33 (29%) in optB88-vdW and 0.29 (25%) in RPBE. In rev-vdW-DF2, all of them were too strong. RPBE's error is mostly that of NH₃ and two alkanes, which it binds too weakly or not at all. In rev-vdW-DF2, 7 differences between them of over 0.2 eV (0.61 on average) were 25% off, and 100% had the right sign. So rev-vdW-DF2 missed our pass mark (0.2 eV and 25%, with differences under 50% off and 85% right in sign). Trends between faces are barely tested. No measured case had a halogen, a precursor or a large ligand, or was on Mo or a compound.", "That check is of clean faces. Among spectators only two values were checked, water's binding among O on Ru and CO's barrier to burning among O on Rh (with 0.44 of a layer, against the measured 0.5), and the mean absolute error was 0.18 eV (20% of the mean size) in rev-vdW-DF2, 0.33 (37%) in r²SCAN+rVV10, 0.18 (21%) in optB88-vdW and 0.27 (30%) in RPBE. These are too few for a pass.", "A lower arrangement may exist. A fragment that is no step's reactant has seldom had such a start.", "Of 161 random states and tops on covered faces, a search twice as long from another seed found one lower by over 0.1 eV for 29 (18%), by 1.12 eV at most, and only a higher one for 25. It found one for 1 of the 2 that had none.", "In 14 random cases with no spin in the narrower cells, VASP's r²SCAN+rVV10 gave the saddles' heights over their two ends within 0.008 eV of this program's on average (1.0% of their mean size), and 0.04 eV at worst."], "search": "The learned potential PET-MAD relaxed 62 starts, and then 32 changes to the lowest. Some were set aside, as it broke up (3 starts); one of the slab's atoms left its site (1 start). Another learned potential relaxed the lowest again. DFT relaxed 3 of the proposed structures.", "reaction": "5 CH4(g) + H2O(g) + NH3(g) → dmap* + 6.5 H2(g)", "its_energy_eV": {"covered": {"rev-vdW-DF2": 2.55, "r²SCAN+rVV10": 2.84, "optB88-vdW": 2.34, "RPBE": 5.27, "range": "2.93 eV, 90% of their mean size (0.50 eV without RPBE)", "signs": "agree"}, "clean": {"rev-vdW-DF2": 2.39, "r²SCAN+rVV10": 2.7, "optB88-vdW": 2.22, "RPBE": 4.93}}, "rise_from_the_clean_face_eV": {"rev-vdW-DF2": 0.16, "r²SCAN+rVV10": 0.14, "optB88-vdW": 0.12, "RPBE": 0.34, "range": "0.22 eV, 116% of their mean size (0.04 eV without RPBE)", "signs": "agree"}, "in_rev-vdW-DF2": {"bonded": "O to 1 Ni and 1 Si; N to 1 Si", "bonded_on_the_clean_face": "O to 1 Si; N to 1 Si", "bonds_to_the_slab_Å": {"O7–Si(s)": [1.69], "O7–Ni(s)": [2.1], "N11–Si(s)": [2.11]}, "own_bonds_Å": {"C1–C5": 1.52, "C5–O7": 1.44, "C5–C8": 1.53, "C8–N11": 1.51, "N11–C12": 1.5, "N11–C16": 1.49}, "bader_charge_e": -0.67, "bader_charges_e": {"C1": 0.03, "C5": 0.49, "O7": -1.33, "C8": 0.25, "N11": -1.08, "C12": 0.26, "C16": 0.27}, "work_function_eV": {"the_layer_alone": 5.65, "with_it": 4.02}, "wavenumbers_cm-1": "40 88 108 146 180 203 230 246 261 281 303 329 347 387 456 493 502 594 791 866 892 927 966 990 1040 1071 1080 1105 1151 1165 1203 1278 1284 1333 1360 1375 1393 1396 1425 1430 1432 1435 1450 1452 1460 2924 2931 2932 2942 2947 2980 3013 3017 3043 3043 3048 3090", "to_the_nearest_spectators_Å": ["H18–O(l) 2.23", "H15–O(l) 2.41", "H17–O(l) 2.44"], "structure_Å": "C1 0.00 0.00 3.24; H2 -0.39 1.02 3.09; H3 -0.20 -0.32 4.28; H4 1.09 0.02 3.09; C5 -0.66 -0.95 2.24; H6 -1.74 -0.99 2.43; O7 -0.48 -0.35 0.95; C8 -0.01 -2.32 2.35; H9 0.96 -2.31 1.83; H10 0.19 -2.51 3.42; N11 -0.76 -3.55 1.88; C12 0.03 -4.71 2.40; H13 0.03 -4.66 3.50; H14 1.07 -4.65 2.04; H15 -0.43 -5.65 2.08; C16 -2.11 -3.62 2.50; H17 -2.57 -4.59 2.26; H18 -2.76 -2.83 2.11; H19 -2.00 -3.52 3.60; Si(s) -1.28 -0.34 -0.54; Ni(s) 0.96 0.12 -0.50; Si(s) -0.79 -3.76 -0.22; O(l) -3.85 -2.73 0.17; O(l) -1.84 -7.06 0.72; O(l) -4.00 -5.38 0.45"}, "doubts": ["Some of these results are doubtful; see the notes after them."], "notes_on_the_results": {"doubts": ["dmap*, with the layer, moves an atom of the slab by about 1.73 Å, so it doesn't simply lie on the face as that was cut."]}, "run_times": ["a search for a fragment's layers with the learned potential PET-MAD (111 atoms): 2,216 s on 16 vCPUs (AMD EPYC).", "anneals by molecular dynamics, and relaxations with a learned potential, and not DFT (99 atoms): 103 s on one shared H100.", "relaxations with a learned potential, and not DFT, 2 runs (99 to 118 atoms): 2 s each on one shared H100.", "rev-vdW-DF2 relaxation of a slab in our DFT code, 8 runs (99 to 118 atoms): 76 to 478 s each on 16 vCPUs (AMD EPYC, Intel Xeon).", "rev-vdW-DF2 single point on a slab in our DFT code, with a search for lower electronic states, 7 runs (99 to 118 atoms): 26 to 586 s each on 16 vCPUs (AMD EPYC, Intel Xeon).", "a search for a fragment's poses with the learned potential PET-MAD (109 atoms): 929 s on 16 vCPUs (AMD EPYC).", "a search for a fragment's poses among spectators with the learned potential PET-MAD (118 atoms): 674 s on 16 vCPUs (Intel Xeon).", "r²SCAN+rVV10 single point on a slab in our DFT code, with a search for lower electronic states, 3 runs (99 to 118 atoms): 258 to 435 s each on 16 vCPUs (AMD EPYC, Intel Xeon).", "optB88-vdW single point on a slab in our DFT code, with a search for lower electronic states, 3 runs (99 to 118 atoms): 95 to 184 s each on 16 vCPUs (Intel Xeon).", "RPBE single point on a slab in our DFT code, with a search for lower electronic states, 3 runs (99 to 118 atoms): 40 to 100 s each on 16 vCPUs (AMD EPYC, Intel Xeon).", "rev-vdW-DF2 force constants of an adsorbate by finite differences in our DFT code, 4 runs (118 atoms): 384 to 2,084 s each on 16 vCPUs (AMD EPYC, Intel Xeon)."]}